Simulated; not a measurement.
{"formula": "GaAl3N4", "space_group": "Pm", "property": "refractive index and optical absorption", "method": {"name": "r²SCAN by independent particles, moved to HSE06's gap, without excitons, local fields, phonons or spin–orbit coupling", "program": "dft", "known_error": "In our tests on 54 crystals with direct gaps over 1.2 eV, it missed the refractive index measured below the gap by 3% on average, while Abbe numbers were about a quarter too high, and absorption near the edge was often only half the measured."}, "notes": ["The remaining notes are on the crystal's structure and ground state.", "The gap in r²SCAN is typically 20 to 30% too narrow, by our tests."], "values": {"refractive_index_at_long_wavelengths": 2.05, "electronic_permittivity": 4.2, "refractive_index_at_589_nm": 2.09, "refractive_index_at_589_nm_by_polarisation": {"along b": 2.07, "along c": 2.08, "along a": 2.11}, "birefringence_at_long_wavelengths": 0.034, "birefringence_at_589_nm": 0.038, "abbe_number": 40, "onset_of_direct_absorption_at_1_per_μm_eV": 4.95, "onset_above_band_gap_eV": 0.02, "onset_of_direct_absorption_at_10_per_μm_eV": 5.73, "direct_absorption_at_589_nm_per_μm": 0, "efficiency_of_an_ideal_solar_cell_0.5_μm_thick_by_direct_absorption_percent": 0.0}, "structure": {"cell": {"a": 5.038, "b": 3.125, "c": 5.41, "beta": 90.04}, "sites": [["Ga", "1a", 0, 0, 0], ["Al", "1a", 0.4985, 0, 0.3346], ["Al", "1b", 0.4988, 0.5, 0.8313], ["Al", "1b", 0.9993, 0.5, 0.4989], ["N", "1a", 0.3889, 0, 0.9999], ["N", "1a", 0.8762, 0, 0.3403], ["N", "1b", 0.3769, 0.5, 0.4991], ["N", "1b", 0.8742, 0.5, 0.8255]], "relaxed_in": "r²SCAN", "starting_structure": "a calculated one from the Materials Project"}, "ground_state": {"method": "r²SCAN", "program": "dft", "energy_above_hull_meV_per_atom": 4, "magnetic_order": "none"}, "notes_on_the_results": {"notes": ["Every transition is moved up by 0.78 eV, which makes the least direct gap 4.93 eV, as in HSE06. That is also its band gap.", "The transition across r²SCAN's least direct gap, at Γ, is allowed: its Kane energy 2|p|²/m is 8.3 eV, as a mean over polarisations. That is summed over the 2 transitions within about 0.03 eV of the lowest. Another strong transition lies only 0.09 eV higher, and isn't counted.", "Some polarisation reaches 1 per μm at 4.94 eV, and at 5.03 eV all of them do, a spread of 0.09 eV.", "Up to 12 eV, the mean ε₂, smoothed, has a peak of 7.7 at 8.9 eV.", "The onsets share the error of HSE06's gap. In our tests on crystals other than halides to which it gave 4 to 6 eV, HSE06 missed 14 measured band gaps by 0.4 eV on average, nearly always too narrow, and 28 edges of absorption by as much, either way."]}, "run_times": {"this_property": ["HSE06 single point with band energies (8 atoms, 72 k-points, bands at 2 k-points): 21 s on 16 vCPUs (AMD EPYC).", "r²SCAN single point with independent-particle optics, 2 runs (8 atoms, 180 k-points): 8 s (1 k-point for the optics, 14 empty bands) and 2.4 min (21 empty bands) on 4 vCPUs (AMD EPYC).", "Together these used 16 vCPU-minutes."]}}